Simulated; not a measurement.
{"series": "The resistivity of foreign atoms between the sites of Pt2Si", "what_changes": "the foreign element", "about": "These values are gathered from the members' own records, and the series may have further members that aren't given here. A pair of members is compared in the methods that have both. The methods disagree on it if two put it in opposite orders, each by more than any stated margin, and it's otherwise too close to tell if one is within that margin. Signs are counted likewise. A percentage is null where the mean size is within the margin. Agreement between methods doesn't show that they're right.", "quantities": [{"quantity": "the added resistivity in the dilute limit, in µΩ·cm per at.%, as a mean over directions", "methods_and_checks": ["The cold residual resistivity of a lone relaxed defect, by plane-wave PAW DFT, with no spin–orbit coupling. This method passed its lab check on elemental metals. The main method differed from the measured residual resistivities of 67 solutes and vacancies, in 12 elemental metals, by 30% on average, where our limit for passing is 35%. The 6 vacancies were off by a factor of 1.6 on average (5 too high), and the 12 solutes in cobalt by a factor of 1.6 on average (11 too low). The worst was a magnetic solute, too low by a factor of 4.9 in r²SCAN, but within a quarter in three other functionals. The main method differed from 6 less certain values, among them Ru's only two, by a factor of 2.3 on average. We found no measurement for Rh, Ir or a compound."], "members": [{"member": "C", "note": "A host atom has moved 0.76 Å from its site, so the name says only how the defect began, and the method is less reliable for it. Spin–orbit coupling, which these values lack, raises the small cell's by 17%. Another form lies within 0.04 eV, and may be the real one.", "r²SCAN": 9.5, "PBEsol": 9.36, "RPBE": 10.1, "LAK": 9.71}, {"member": "N", "note": "Another form lies within 0.04 eV, and may be the real one.", "r²SCAN": 19.9, "PBEsol": 19.8, "RPBE": 20.1, "LAK": 20.1}, {"member": "O", "note": "Spin–orbit coupling, which these values lack, raises the small cell's by 21%.", "r²SCAN": 15.0, "PBEsol": 14.8, "RPBE": 14.6, "LAK": 15.4}, {"member": "Cl", "note": "A host atom has moved 0.86 Å from its site, so the name says only how the defect began, and the method is less reliable for it. Even the large cell's outer half moves by 0.05 Å (rms), where under 0.01 is usual, so the defect's resistivity and energy may depend on the cell. Spin–orbit coupling, which these values lack, raises the small cell's by 18%.", "r²SCAN": 22.6, "PBEsol": 22.3, "RPBE": 22.0, "LAK": 22.9}], "agreement": {"margin": 0.1, "all methods": {"on_each_member's_sign": {"agree": 4, "disagree": 0}, "on_each_pair's_order": {"agree": 6, "disagree": 0}}, "PBEsol against r²SCAN": {"on_each_member's_sign": {"agree": 4, "disagree": 0}, "on_each_pair's_order": {"agree": 6, "disagree": 0}, "mean_difference": -0.185, "mean_absolute_difference_as_percent_of_the_mean_size": 1.1, "mean_absolute_difference_in_changes_between_members_as_percent_of_their_mean_size": 1.5}, "RPBE against r²SCAN": {"on_each_member's_sign": {"agree": 4, "disagree": 0}, "on_each_pair's_order": {"agree": 6, "disagree": 0}, "mean_difference": -0.05, "mean_absolute_difference_as_percent_of_the_mean_size": 2.7, "mean_absolute_difference_in_changes_between_members_as_percent_of_their_mean_size": 9.5}, "LAK against r²SCAN": {"on_each_member's_sign": {"agree": 4, "disagree": 0}, "on_each_pair's_order": {"agree": 6, "disagree": 0}, "mean_difference": 0.278, "mean_absolute_difference_as_percent_of_the_mean_size": 1.7, "mean_absolute_difference_in_changes_between_members_as_percent_of_their_mean_size": 1.6}}}]}